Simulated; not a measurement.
{"what": "One Xe atom of 6.8 eV hits bare Pt(111), at 45° from the normal, as an ion from a plasma would", "aimed_at": "point 12 of an evenly scattered sequence, travelling at 215° from the x axis", "series": "Other records change one of the energy, the projectile, the angle, the aim and the surface.", "method": "Born–Oppenheimer dynamics on r²SCAN forces from plane-wave PAW DFT in VASP, at a cutoff of 400 eV, with the PAW files Pt and Xe_GW, the Γ point, Gaussian smearing of 0.2 eV and no dipole correction. Our script moved the atoms by velocity Verlet, with a varying time step. The slab was relaxed in r²SCAN, to forces of 0.02 eV/Å, and starts at rest, with no thermal or zero-point motion. The Xe arrives as a neutral atom with 6.8 eV far from the surface, and stands for an ion that has been neutralised on its way in. The atoms at the slab's back are on weak springs, with friction and a mass of at least 16 daltons, so that they take up the shock as a deep solid would. Atoms over 5.5 Å to the side of the first contact have a weaker friction, which takes up what would have spread sideways, unless the projectile has touched them or they're off their sites. Spin-polarised states are tried as atoms come loose, but only for H and for those with two or more unpaired electrons when free, and not always for fast ones, which can be taken out from 1 Å beyond a bond's length. If a trial's state is lower, and the atom or group that gains the moment is loose, that gets the difference back as motion, having been pulled back by too high a state. Otherwise the difference is lost. Whatever comes clear of the slab is taken out of the cell, and its energy is corrected for the rest of its way by calculating it and the slab apart. The run ends 60 fs after the last atom had 1 eV or was on its way out, or at a limit of time or steps. It goes on for up to 510 fs after the hardest collision while a halogen, or a projectile heavier than He, is driven in and most of the energy is potential, since it may then rebound. If a bond has changed, an atom other than H is over 2 Å from its place, or the slab has gained or lost an atom, it's then relaxed with its back held, which is a sudden quench.", "surface": "The slab was cut from the bulk crystal, with 5 atomic layers. The lowest 2 are held at the bulk's places. For this impact it was repeated sideways, to 2.33 times the area. The cell is Pt₁₄₀, over 187 Å², and 9.0 Å thick. Here only 28 atoms count as its back, and the rest are free.", "known_errors": "This is one trajectory, and no yield or mean. The first collision changes smoothly with the aim and the energy, but what leaves and what damage stays can change wholly with a shift of a few tenths of an Å, as a real surface's vibrations would bring. The surface is undamaged, where one under a plasma is soon disordered. The electrons stay in their ground state, so an ion's neutralisation energy and any heating of the electrons are left out. The usual cells' sizes and frictions were tested with the learned potential NEP89 and a ZBL repulsion, on 780 impacts of Ar at 25 to 75 eV on 13 surfaces, against cells of about 800 to 1,500 atoms, which for the amorphous ones were wider but no deeper. The projectile's fate was the same in 97%, and the energy that it kept differed by a mean 0.4% of the impact's. Where either cell lost an atom off its top, both lost as many in about 70%. The counts of broken bonds differed by 28% of their mean. In r²SCAN this method passed our check against measured scattering and trapping of noble gases on Pt and W, which doesn't test damage or sputtering. For Xe of 4 to 14 eV on Pt(111), the 89 of 96 trajectories that left at the measured angles lost a mean 47% of their energy, against 53% measured at 800 K (Rettner, Barker and Bethune, Phys. Rev. Lett. 67, 2183 (1991), read off a later replot). Their mean error was 11% of the loss, and 34% of its larger changes, of which 94% had the right sign. That met the mark that we had set beforehand. Of He atoms of 8, 15 and 25 eV on W(100), in a narrower cell of 64 atoms with the c(2×2) reconstruction, 0 of 32, 4 of 32, 9 of 32 weren't reflected, which a thin slab and a short run overstate, against 1%, 6%, 20% measured (van Gorkum and Kornelsen, Radiat. Eff. 52, 25 (1980)). That met the mark that we had set beforehand.", "depths": "Depths count down from the host's top, which is the highest atom of its own elements in the slab at rest, outside any loose molecule, and are negative above that. Bonds are judged by distance.", "first_atoms_near_the_line_of_flight_in_r²SCAN": [{"atom": "Pt", "depth_Å": 0.0, "off_the_line_by_Å": 1.37, "bonded_to": "9 Pt", "its_shortest_bond_Å": 2.77, "Bader_charge_e": -0.05}, {"atom": "Pt", "depth_Å": 0.0, "off_the_line_by_Å": 0.74, "bonded_to": "9 Pt", "its_shortest_bond_Å": 2.77, "Bader_charge_e": -0.05}, {"atom": "Pt", "depth_Å": 2.33, "off_the_line_by_Å": 1.69, "bonded_to": "12 Pt", "its_shortest_bond_Å": 2.77, "Bader_charge_e": 0.04}, {"atom": "Pt", "depth_Å": 2.33, "off_the_line_by_Å": 0.96, "bonded_to": "12 Pt", "its_shortest_bond_Å": 2.77, "Bader_charge_e": 0.04}], "outcome_in_r²SCAN": "The Xe is reflected, and keeps 4.11 eV (60.5% of its energy). Nothing else leaves within 429 fs. No bond is left broken or new.", "the_trajectory_in_r²SCAN": {"fs": 429, "steps": 87, "the_projectile's_greatest_depth_Å": -1.99, "its_closest_approaches_Å": {"Pt": 2.16}, "what_came_clear": [{"what": "Xe", "through": "the top", "clear_after_fs": 369, "kinetic_energy_far_away_eV": 4.11, "degrees_from_the_normal": 62, "turned_by_degrees": 74, "cost_of_the_rest_of_its_way_when_taken_out_eV": 0.04}], "greatest_kinetic_energy_of_one_of_the_slab's_atoms_eV": {"Pt": {"in_the_trajectory": 1.55, "from_a_head-on_collision_of_two_free_atoms": 6.54}}, "where_the_energy_is_at_the_end_eV": {"the_motion_of_all_that_left": 4.11, "the_motion_of_all_that_stayed": 0.92, "potential_energy": 1.13, "taken_up_by_friction": 0.62, "lost_by_the_total's_error": 0.02}, "some_steps": {"columns": ["fs", "the projectile's depth, Å", "its kinetic energy, eV", "its nearest atom, Å", "the slab's kinetic energy, eV", "the potential energy, eV"], "rows": [[1.3, -4.38, 6.86, "Pt 4.45", 0.0, -0.06], [24.0, -3.87, 6.89, "Pt 4.00", 0.0, -0.1], [44.4, -3.4, 6.9, "Pt 3.67", 0.0, -0.11], [64.9, -2.94, 6.79, "Pt 3.21", 0.0, -0.01], [85.6, -2.49, 6.41, "Pt 2.64", 0.01, 0.37], [107.9, -2.09, 4.33, "Pt 2.20", 0.23, 2.23], [113.1, -2.03, 3.69, "Pt 2.16", 0.49, 2.63], [136.5, -2.03, 3.5, "Pt 2.45", 1.72, 1.54], [191.0, -2.55, 4.17, "Pt 2.97", 1.12, 1.48], [243.1, -3.18, 4.24, "Pt 3.39", 0.96, 1.52], [295.3, -3.81, 4.2, "Pt 4.13", 1.15, 1.28], [347.7, -4.44, 4.16, "Pt 4.57", 1.31, 1.01], [392.7, null, null, null, 1.11, 1.09]]}}, "the_hardest_collision": {"about": "The step with the greatest force on the projectile, before anything had left. Its potential energy counts from the slab at rest and the projectile far away, and is a single point in each method on r²SCAN's structures. ", "fs": 113.1, "depth_Å": -2.03, "nearest_atom": "Pt", "distance_Å": 2.16, "r²SCAN_force_eV_per_Å": 11.6, "the_projectile's_kinetic_energy_eV": 3.69, "potential_energy_eV": {"r²SCAN": 2.63, "r²SCAN+rVV10": 2.32, "PBEsol": 2.17, "RPBE": 3.4}, "the_methods'_spread": "1.23 eV, which is 18% of the impact's energy"}, "starting_structure": {"about": "36 atoms at and beneath the first contact, relaxed in r²SCAN. All places are in Cartesian Å, with x and y from the aim, and z from the host's top. The line of flight crosses x = y = 0 at z = 2.00.", "cell": [[14.422, 2.776, 0.0], [-9.615, 11.102, 0.0], [0.0, 0.0, 23.0]], "atoms": ["Pt 0.13 -0.55 0.00", "Pt 2.53 -1.93 0.00", "Pt -2.28 0.84 0.00", "Pt 2.53 3.62 0.00", "Pt 0.13 -3.32 0.00", "Pt -2.28 3.62 0.00", "Pt 4.93 2.23 0.00", "Pt 2.53 -4.71 0.00", "Pt -4.68 2.23 0.00", "Pt 2.53 0.84 0.00", "Pt 0.13 2.23 0.00", "Pt -2.28 -1.93 0.00", "Pt 4.93 -0.55 0.00", "Pt 0.13 5.01 0.00", "Pt -4.68 -0.55 0.00", "Pt 4.93 -3.32 0.00", "Pt 1.73 -0.54 -2.33", "Pt -0.67 0.85 -2.33", "Pt 1.73 2.23 -2.33", "Pt -0.67 -1.93 -2.33", "Pt 4.14 0.85 -2.33", "Pt -0.67 3.62 -2.33", "Pt 1.73 -3.32 -2.33", "Pt -3.08 -0.54 -2.33", "Pt 4.13 -1.93 -2.33", "Pt -3.08 2.23 -2.33", "Pt 4.13 3.62 -2.33", "Pt 1.73 5.01 -2.33", "Pt -0.67 -4.71 -2.33", "Pt 0.93 0.85 -4.62", "Pt 0.93 -1.93 -4.62", "Pt -1.47 -0.54 -4.62", "Pt 3.33 -0.54 -4.62", "Pt -1.48 2.23 -4.62", "Pt 3.33 2.24 -4.62", "Pt 0.93 3.62 -4.62"]}, "run_times": ["r²SCAN relaxation in VASP (140 atoms): 4,048 s on 32 vCPUs (AMD EPYC).", "single points of a free atom or molecule in VASP, in several spin states (r²SCAN) (1 atoms): 139 s on 16 vCPUs (AMD EPYC).", "a leg of a r²SCAN trajectory in VASP, 2 runs (141 atoms): 2,919 to 12,196 s each on 32 vCPUs (AMD EPYC).", "single points in VASP (r²SCAN, r²SCAN+rVV10, PBEsol, RPBE), 2 runs (140 to 141 atoms): 1,139 to 1,299 s each on 32 vCPUs (AMD EPYC, Intel Xeon).", "single points of a free atom or molecule in VASP, in several spin states (r²SCAN, r²SCAN+rVV10, PBEsol, RPBE) (1 atoms): 111 s on 16 vCPUs (AMD EPYC).", "r²SCAN single point in VASP, with Bader's charges by critic2 (140 atoms): 1,088 s on 32 vCPUs (Intel Xeon)."]}